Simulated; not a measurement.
{"formula": "NaHSO4·H2O", "space_group": "Cc", "property": "shifts of the vibrations at Γ with pressure", "method": {"name": "harmonic modes at Γ, from force constants by perturbation theory in r²SCAN, in cells with 2% less and more volume, with the shape and atoms relaxed", "program": "The DFT code, with our own scripts for the modes and their slopes", "known_error": "In our tests on 14 insulators without moments, half of 62 measured slopes, all under 10 cm⁻¹ per GPa, were met within 0.4, and nine in ten within 1.1."}, "notes": ["A Grüneisen parameter is −d ln ν/d ln V, and a slope is that times the frequency over the bulk modulus, both at zero pressure and 0 K.", "In our tests, two codes' Grüneisen parameters differed by up to 0.15 for lines above 170 cm⁻¹, and mostly by up to 0.4 for those from 90 to 150, and none under 90 was compared. For a line near 90 cm⁻¹ that pressure softens fast, they were −5.9 and −4.4.", "Polar modes are taken at their transverse frequencies.", "The cell's angles change too, so the axes' changes needn't add up to the volume's.", "The remaining notes are on the crystal's structure and ground state.", "The gap in r²SCAN is typically 20 to 30% too narrow, by our tests."], "structure": {"cell": {"a": 7.78, "b": 7.724, "c": 7.972, "beta": 117.27}, "sites": [["Na", "4a", 0, 0.0269, 0], ["H", "4a", 0.0531, 0.2599, 0.2955], ["H", "4a", 0.342, 0.3016, 0.7125], ["H", "4a", 0.3827, 0.0402, 0.4963], ["S", "4a", 0.0174, 0.3818, 0.7487], ["O", "4a", 0.0895, 0.2417, 0.6767], ["O", "4a", 0.1592, 0.4815, 0.3383], ["O", "4a", 0.3399, 0.0321, 0.0749], ["O", "4a", 0.4291, 0.1797, 0.3651], ["O", "4a", 0.4729, 0.3433, 0.7513]], "relaxed_in": "r²SCAN", "starting_structure": "a measured one from the Crystallography Open Database"}, "values": {"highest_mode_slope_cm-1_per_GPa": -5.1, "highest_mode_gruneisen_parameter": -0.04, "least_gruneisen_parameter_of_modes_from_50_cm-1": -1.3, "modes": [{"frequency_cm-1": 60, "symmetry": "A″", "allowed_in": "Raman and infrared", "gruneisen_parameter": -1.3, "slope_cm-1_per_GPa": -2.9, "kinetic_energy_and_motion": "O 78%, S 17%"}, {"frequency_cm-1": 87, "symmetry": "A′", "allowed_in": "Raman and infrared", "gruneisen_parameter": 1.1, "slope_cm-1_per_GPa": 3.6, "kinetic_energy_and_motion": "O 82%"}, {"frequency_cm-1": 92, "symmetry": "A″", "allowed_in": "Raman and infrared", "gruneisen_parameter": -0.5, "slope_cm-1_per_GPa": -1.8, "kinetic_energy_and_motion": "O 88%; turns HSO₄ groups"}, {"frequency_cm-1": 97, "symmetry": "A″", "allowed_in": "Raman and infrared", "gruneisen_parameter": 1.2, "slope_cm-1_per_GPa": 4.1, "kinetic_energy_and_motion": "O 79%"}, {"frequency_cm-1": 101, "symmetry": "A′", "allowed_in": "Raman and infrared", "gruneisen_parameter": 0.4, "slope_cm-1_per_GPa": 1.4, "kinetic_energy_and_motion": "O 84%; turns HSO₄ groups"}, {"frequency_cm-1": 115, "symmetry": "A′", "allowed_in": "Raman and infrared", "gruneisen_parameter": 1.0, "slope_cm-1_per_GPa": 4.2, "kinetic_energy_and_motion": "O 49%, Na 39%"}, {"frequency_cm-1": 123, "symmetry": "A″", "allowed_in": "Raman and infrared", "gruneisen_parameter": 2.1, "slope_cm-1_per_GPa": 9.6, "kinetic_energy_and_motion": "O 74%, S 15%"}, {"frequency_cm-1": 137, "symmetry": "A′", "allowed_in": "Raman and infrared", "gruneisen_parameter": 2.0, "slope_cm-1_per_GPa": 9.8, "kinetic_energy_and_motion": "O 88%; turns HSO₄ groups"}, {"frequency_cm-1": 142, "symmetry": "A′", "allowed_in": "Raman and infrared", "gruneisen_parameter": 1.9, "slope_cm-1_per_GPa": 9.9, "kinetic_energy_and_motion": "Na 74%, O 24%"}, {"frequency_cm-1": 151, "symmetry": "A″", "allowed_in": "Raman and infrared", "gruneisen_parameter": 1.8, "slope_cm-1_per_GPa": 9.8, "kinetic_energy_and_motion": "O 80%"}, {"frequency_cm-1": 165, "symmetry": "A″", "allowed_in": "Raman and infrared", "gruneisen_parameter": 2.6, "slope_cm-1_per_GPa": 15.6, "kinetic_energy_and_motion": "Na 80%, O 17%"}, {"frequency_cm-1": 167, "symmetry": "A″", "allowed_in": "Raman and infrared", "gruneisen_parameter": 1.2, "slope_cm-1_per_GPa": 7.3, "kinetic_energy_and_motion": "O 46%, Na 45%"}, {"frequency_cm-1": 171, "symmetry": "A′", "allowed_in": "Raman and infrared", "gruneisen_parameter": 2.66, "slope_cm-1_per_GPa": 16.4, "kinetic_energy_and_motion": "O 55%, Na 36%"}, {"frequency_cm-1": 194, "symmetry": "A′", "allowed_in": "Raman and infrared", "gruneisen_parameter": 1.35, "slope_cm-1_per_GPa": 9.5, "kinetic_energy_and_motion": "O 85%; shifts H₂O groups"}, {"frequency_cm-1": 197, "symmetry": "A″", "allowed_in": "Raman and infrared", "gruneisen_parameter": 2.36, "slope_cm-1_per_GPa": 16.8, "kinetic_energy_and_motion": "Na 48%, O 45%"}, {"frequency_cm-1": 207, "symmetry": "A′", "allowed_in": "Raman and infrared", "gruneisen_parameter": 2.25, "slope_cm-1_per_GPa": 16.8, "kinetic_energy_and_motion": "Na 49%, O 41%"}, {"frequency_cm-1": 217, "symmetry": "A″", "allowed_in": "Raman and infrared", "gruneisen_parameter": 1.77, "slope_cm-1_per_GPa": 13.9, "kinetic_energy_and_motion": "O 64%, Na 24%"}, {"frequency_cm-1": 235, "symmetry": "A″", "allowed_in": "Raman and infrared", "gruneisen_parameter": 1.76, "slope_cm-1_per_GPa": 14.9, "kinetic_energy_and_motion": "O 89%; shifts H₂O groups"}, {"frequency_cm-1": 250, "symmetry": "A′", "allowed_in": "Raman and infrared", "gruneisen_parameter": 1.66, "slope_cm-1_per_GPa": 15.0, "kinetic_energy_and_motion": "O 84%; shifts H₂O groups"}, {"frequency_cm-1": 287, "symmetry": "A′", "allowed_in": "Raman and infrared", "gruneisen_parameter": 1.96, "slope_cm-1_per_GPa": 20.3, "kinetic_energy_and_motion": "O 53%, Na 44%"}, {"frequency_cm-1": 298, "symmetry": "A″", "allowed_in": "Raman and infrared", "gruneisen_parameter": 1.5, "slope_cm-1_per_GPa": 16.2, "kinetic_energy_and_motion": "O 49%, Na 45%"}, {"frequency_cm-1": 406, "symmetry": "A′", "allowed_in": "Raman and infrared", "gruneisen_parameter": 0.12, "slope_cm-1_per_GPa": 1.8, "kinetic_energy_and_motion": "O 97%; bends HSO₄ groups"}, {"frequency_cm-1": 418, "symmetry": "A″", "allowed_in": "Raman and infrared", "gruneisen_parameter": 0.19, "slope_cm-1_per_GPa": 2.9, "kinetic_energy_and_motion": "O 97%; bends HSO₄ groups"}, {"frequency_cm-1": 434, "symmetry": "A′", "allowed_in": "Raman and infrared", "gruneisen_parameter": 0.27, "slope_cm-1_per_GPa": 4.2, "kinetic_energy_and_motion": "O 93%; bends HSO₄ groups"}, {"frequency_cm-1": 462, "symmetry": "A″", "allowed_in": "Raman and infrared", "gruneisen_parameter": 0.48, "slope_cm-1_per_GPa": 8.0, "kinetic_energy_and_motion": "O 90%; bends HSO₄ groups"}, {"frequency_cm-1": 528, "symmetry": "A″", "allowed_in": "Raman and infrared", "gruneisen_parameter": 0.12, "slope_cm-1_per_GPa": 2.4, "kinetic_energy_and_motion": "H 75%, O 20%; turns H₂O groups"}, {"frequency_cm-1": 532, "symmetry": "A′", "allowed_in": "Raman and infrared", "gruneisen_parameter": 0.1, "slope_cm-1_per_GPa": 1.9, "kinetic_energy_and_motion": "H 87%; turns H₂O groups"}, {"frequency_cm-1": 564, "symmetry": "A′", "allowed_in": "Raman and infrared", "gruneisen_parameter": 0.08, "slope_cm-1_per_GPa": 1.6, "kinetic_energy_and_motion": "O 75%, S 21%; bends HSO₄ groups"}, {"frequency_cm-1": 568, "symmetry": "A″", "allowed_in": "Raman and infrared", "gruneisen_parameter": 0.1, "slope_cm-1_per_GPa": 2.1, "kinetic_energy_and_motion": "O 67%, S 18%, H 15%; bends HSO₄ groups"}, {"frequency_cm-1": 576, "symmetry": "A′", "allowed_in": "Raman and infrared", "gruneisen_parameter": 0.05, "slope_cm-1_per_GPa": 1.0, "kinetic_energy_and_motion": "O 64%, S 18%, H 18%; bends HSO₄ groups"}, {"frequency_cm-1": 579, "symmetry": "A″", "allowed_in": "Raman and infrared", "gruneisen_parameter": 0.02, "slope_cm-1_per_GPa": 0.3, "kinetic_energy_and_motion": "O 63%, S 20%, H 17%; bends HSO₄ groups"}, {"frequency_cm-1": 599, "symmetry": "A″", "allowed_in": "Raman and infrared", "gruneisen_parameter": 0.19, "slope_cm-1_per_GPa": 4.2, "kinetic_energy_and_motion": "O 74%, S 19%; bends HSO₄ groups"}, {"frequency_cm-1": 600, "symmetry": "A′", "allowed_in": "Raman and infrared", "gruneisen_parameter": 0.19, "slope_cm-1_per_GPa": 4.1, "kinetic_energy_and_motion": "O 73%, S 17%; bends HSO₄ groups"}, {"frequency_cm-1": 665, "symmetry": "A″", "allowed_in": "Raman and infrared", "gruneisen_parameter": 0.12, "slope_cm-1_per_GPa": 2.8, "kinetic_energy_and_motion": "H 90%; turns H₂O groups"}, {"frequency_cm-1": 666, "symmetry": "A′", "allowed_in": "Raman and infrared", "gruneisen_parameter": 0.09, "slope_cm-1_per_GPa": 2.1, "kinetic_energy_and_motion": "H 79%, O 19%; turns H₂O groups"}, {"frequency_cm-1": 697, "symmetry": "A″", "allowed_in": "Raman and infrared", "gruneisen_parameter": 0.16, "slope_cm-1_per_GPa": 4.0, "kinetic_energy_and_motion": "H 83%, O 16%; turns H₂O groups"}, {"frequency_cm-1": 697, "symmetry": "A′", "allowed_in": "Raman and infrared", "gruneisen_parameter": 0.22, "slope_cm-1_per_GPa": 5.6, "kinetic_energy_and_motion": "H 92%; turns H₂O groups"}, {"frequency_cm-1": 836, "symmetry": "A″", "allowed_in": "Raman and infrared", "gruneisen_parameter": 0.74, "slope_cm-1_per_GPa": 22.3, "kinetic_energy_and_motion": "H 90%; bends HSO₄ groups"}, {"frequency_cm-1": 843, "symmetry": "A′", "allowed_in": "Raman and infrared", "gruneisen_parameter": 0.48, "slope_cm-1_per_GPa": 14.5, "kinetic_energy_and_motion": "O 62%, S 28%; stretches S–O"}, {"frequency_cm-1": 854, "symmetry": "A′", "allowed_in": "Raman and infrared", "gruneisen_parameter": 0.72, "slope_cm-1_per_GPa": 22.3, "kinetic_energy_and_motion": "H 86%; bends HSO₄ groups"}, {"frequency_cm-1": 863, "symmetry": "A″", "allowed_in": "Raman and infrared", "gruneisen_parameter": 0.4, "slope_cm-1_per_GPa": 12.5, "kinetic_energy_and_motion": "O 65%, S 25%; stretches S–O"}, {"frequency_cm-1": 1037, "symmetry": "A′", "allowed_in": "Raman and infrared", "gruneisen_parameter": 0.05, "slope_cm-1_per_GPa": 1.7, "kinetic_energy_and_motion": "O 87%; stretches S–O symmetrically"}, {"frequency_cm-1": 1076, "symmetry": "A″", "allowed_in": "Raman and infrared", "gruneisen_parameter": 0.17, "slope_cm-1_per_GPa": 6.5, "kinetic_energy_and_motion": "O 81%, S 19%; stretches S–O symmetrically"}, {"frequency_cm-1": 1188, "symmetry": "A′", "allowed_in": "Raman and infrared", "gruneisen_parameter": 0.06, "slope_cm-1_per_GPa": 2.7, "kinetic_energy_and_motion": "O 51%, S 35%; stretches S–O antisymmetrically"}, {"frequency_cm-1": 1193, "symmetry": "A″", "allowed_in": "Raman and infrared", "gruneisen_parameter": 0.0, "slope_cm-1_per_GPa": 0.1, "kinetic_energy_and_motion": "O 55%, S 39%; stretches S–O antisymmetrically"}, {"frequency_cm-1": 1230, "symmetry": "A′", "allowed_in": "Raman and infrared", "gruneisen_parameter": 0.12, "slope_cm-1_per_GPa": 5.5, "kinetic_energy_and_motion": "O 55%, S 44%; stretches S–O antisymmetrically"}, {"frequency_cm-1": 1242, "symmetry": "A″", "allowed_in": "Raman and infrared", "gruneisen_parameter": 0.13, "slope_cm-1_per_GPa": 5.8, "kinetic_energy_and_motion": "O 55%, S 45%; stretches S–O antisymmetrically"}, {"frequency_cm-1": 1315, "symmetry": "A″", "allowed_in": "Raman and infrared", "gruneisen_parameter": 0.04, "slope_cm-1_per_GPa": 2.0, "kinetic_energy_and_motion": "H 87%; bends HSO₄ groups"}, {"frequency_cm-1": 1326, "symmetry": "A′", "allowed_in": "Raman and infrared", "gruneisen_parameter": 0.07, "slope_cm-1_per_GPa": 3.2, "kinetic_energy_and_motion": "H 77%; bends HSO₄ groups"}, {"frequency_cm-1": 1669, "symmetry": "A′", "allowed_in": "Raman and infrared", "gruneisen_parameter": 0.02, "slope_cm-1_per_GPa": 1.1, "kinetic_energy_and_motion": "H 93%; bends H₂O groups"}, {"frequency_cm-1": 1672, "symmetry": "A″", "allowed_in": "Raman and infrared", "gruneisen_parameter": 0.02, "slope_cm-1_per_GPa": 1.5, "kinetic_energy_and_motion": "H 93%; bends H₂O groups"}, {"frequency_cm-1": 2993, "symmetry": "A′", "allowed_in": "Raman and infrared", "gruneisen_parameter": -0.69, "slope_cm-1_per_GPa": -75.0, "kinetic_energy_and_motion": "H 93%; stretches O–H"}, {"frequency_cm-1": 3063, "symmetry": "A″", "allowed_in": "Raman and infrared", "gruneisen_parameter": -0.6, "slope_cm-1_per_GPa": -65.9, "kinetic_energy_and_motion": "H 93%; stretches O–H"}, {"frequency_cm-1": 3574, "symmetry": "A′", "allowed_in": "Raman and infrared", "gruneisen_parameter": -0.01, "slope_cm-1_per_GPa": -1.4, "kinetic_energy_and_motion": "H 96%; stretches O–H symmetrically"}, {"frequency_cm-1": 3580, "symmetry": "A″", "allowed_in": "Raman and infrared", "gruneisen_parameter": 0.0, "slope_cm-1_per_GPa": -0.6, "kinetic_energy_and_motion": "H 96%; stretches O–H symmetrically"}, {"frequency_cm-1": 3609, "symmetry": "A′", "allowed_in": "Raman and infrared", "gruneisen_parameter": -0.04, "slope_cm-1_per_GPa": -5.4, "kinetic_energy_and_motion": "H 92%; stretches O–H antisymmetrically"}, {"frequency_cm-1": 3612, "symmetry": "A″", "allowed_in": "Raman and infrared", "gruneisen_parameter": -0.04, "slope_cm-1_per_GPa": -5.1, "kinetic_energy_and_motion": "H 92%; stretches O–H antisymmetrically"}], "bulk_modulus_GPa": 28, "percent_change_of_axes_for_1_percent_of_volume": {"a": 0.24, "b": 0.24, "c": 0.39}}, "ground_state": {"method": "r²SCAN", "program": "dft", "energy_above_hull_meV_per_atom": 0, "magnetic_order": "none"}, "notes_on_the_results": {"notes": ["A separate calculation of its harmonic spectrum, by frozen waves, found no imaginary mode at its own wavevectors."]}, "run_times": {"this_property": ["r²SCAN relaxation in a fixed cell, 7 runs (20 atoms, 175 k-points): from 12 s (2 steps) to 35 s (8 steps) on 16 vCPUs (AMD EPYC), summing to 2.9 min.", "r²SCAN DFPT Γ-point phonons with their ground state, 3 runs (20 atoms, 45 k-points): 34 to 55 s each on 16 vCPUs (Intel Xeon), summing to 2.1 min.", "Together these used 79 vCPU-minutes."]}}